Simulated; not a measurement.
{"formula": "TiSnO3", "space_group": "P2_1/m", "property": "point defect", "of": {"defect": "Sb on Sn's site"}, "method": {"name": "HSE06 supercell at one k-point, with the atoms held where r²SCAN+rVV10 left them after a search in PBEsol, and corrected for its size", "program": "VASP 6.6.1, with our DFT code for the band gap and the permittivities, and pydefect 0.10.1 for the correction"}, "notes": ["Charges from +1 to −3 were calculated, in a supercell of 60 atoms whose images lie 9.6 Å apart. There, at one mean-value k-point, away from Γ, VASP relaxed 16 defect structures with PBEsol, and then, with r²SCAN+rVV10, the best at each charge that the defect held. A relaxation stops, often at its first step in the second functional, once it is predicted to gain under 4 meV more in the first or 8 meV in the second, and that gain is counted. One that runs out of steps may have up to 50 meV left. The size correction (after Kumagai and Oba) uses a static permittivity of 11 to 38 by axis.", "Only the nearest neighbours are listed, so longer bonds may be left out.", "The remaining notes are on the crystal's structure and ground state.", "The gap in r²SCAN+rVV10 is typically 20 to 30% too narrow, by our tests."], "caution": "Some of these results are doubtful; see the notes after them.", "values": {"host_band_gap_eV": 3.09, "stable_charges": [1, 0, -3], "further_charges_may_be_stable": true, "transition_levels": [{"charges": "+1/0", "above_valence_band_eV": 2.17, "below_conduction_band_eV": 0.92}, {"charges": "0/-3", "above_valence_band_eV": 2.84, "below_conduction_band_eV": 0.25}]}, "structure": {"cell": {"a": 6.151, "b": 3.658, "c": 6.702, "beta": 111.4}, "sites": [["Ti", "2e", 0.0178, 0.25, 0.1936], ["Sn", "2e", 0.4196, 0.25, 0.7225], ["O", "2e", 0.0532, 0.25, 0.902], ["O", "2e", 0.3091, 0.25, 0.3865], ["O", "2e", 0.8059, 0.25, 0.3269]], "relaxed_in": "r²SCAN+rVV10", "starting_structure": "a calculated one from the Alexandria database"}, "ground_state": {"method": "r²SCAN+rVV10", "program": "our DFT code", "energy_above_hull_meV_per_atom": 68, "magnetic_order": "none"}, "notes_on_the_results": {"notes": ["VASP then ran HSE06 on five of the defect's structures and on the perfect cell, with the atoms held. Those are the states that were stable in r²SCAN or might become so, and the hybrid hasn't tested any other charge. The valence-band top is the perfect cell's highest level, moved by r²SCAN's step from its k-point to the true top, and the gap of 3.1 eV is HSE06's by our DFT code. These values leave out spin–orbit coupling, which hardly changes the ground state's gap.", "As the Fermi level rises through the gap, the defect's charge goes from +1 to 0, then −3. (+1/0) lies 2.17 eV above the valence-band top and 0.92 eV below the conduction-band bottom. (0/−3) lies 2.84 eV above the valence-band top and 0.25 eV below the conduction-band bottom. It takes more than one electron at once (negative U), and there the charge −1 lies 0.59 eV higher and −2 lies 0.04 eV higher.", "Counting from the valence-band top, the study from r²SCAN+rVV10's energies, in the same gap, has (+1/0) at 2.30 eV; (0/−3) at 2.60 eV. That study's energy at a charge of 0 isn't plain r²SCAN's, whose self-interaction tends to spread a carrier. The trapped electron's energy is taken from its orbital, as calculated in the same structure without that carrier.", "At a charge of +1, it has 3 O at 1.99 to 2.07 Å, where Sn had 3 O at 2.10 to 2.25 Å. At a charge of 0, with one unpaired electron and 89% of the atoms' spin on one Ti, it has 3 O at 2.00 to 2.07 Å, where Sn had 3 O at 2.10 to 2.25 Å. At a charge of −3, it has 3 O at 2.09 to 2.43 Å, where Sn had 3 O at 2.10 to 2.25 Å (of which 2 O are now 2.76 to 2.84 Å away), and lies 0.7 Å off the site.", "At a charge of −3, HSE06 leaves a force of 0.9 eV/Å, net of any in the perfect cell, on an atom, so that state might gain up to some tenths of an eV by relaxing. With self-interaction taken out, the study in r²SCAN traps an electron 0.78 eV from the conduction-band bottom, at a charge of 0. Methods can differ by half an eV or more on such a carrier, even on one structure.", "That near the conduction-band bottom, and at so high a charge, (0/−3) may not lie in the gap at all, given the error of the correction for the cell's size.", "In the study in r²SCAN, the last electron at a charge of −3 is bound hardly more deeply, if at all, than one that traps itself in the perfect crystal, which gains 0.47 eV with its self-interaction avoided. So it may belong or pass to the host, and that charge may not be stable. In such a compound of Ti, HSE06's gap may be too wide as well as too narrow, and the levels' depths err with it.", "The remaining notes are on the crystal's structure and ground state.", "Another structure of this formula, one from the Materials Project in space group R-3, lies 41 meV per atom below the crystal."], "on_the_method": {"known_error": "Twenty donors' levels were 0.13 eV from measured ones on average, but the eight deeper than 0.1 eV were 0.3 off and the worst 1.2."}}, "run_times": {"this_property": ["Our DFT code, r²SCAN single point, 2 runs (10 atoms): 5 s (80 k-points) and 7 s (270 k-points) on 4 vCPUs (AMD EPYC).", "Our DFT code, r²SCAN single point with band energies, 2 runs (10 atoms, 80 k-points): 5 s (bands at 19 k-points) and 9 s (bands at 138 k-points) on 4 vCPUs (AMD EPYC).", "Our DFT code, HSE06 single point with band energies (10 atoms, 80 k-points, bands at 5 k-points): 61 s on 16 vCPUs (AMD EPYC).", "Our DFT code, r²SCAN single point with band energies (10 atoms, 128 k-points, bands at 4 k-points): 8 s on 4 vCPUs (AMD EPYC).", "Our DFT code, r²SCAN DFPT Γ-point phonons, permittivity and Born charges with their ground state (10 atoms, 96 k-points, further k-points of its own for the field's response): 33 s on 16 vCPUs (Intel Xeon).", "pydefect, finite-size charge corrections, 29 runs: 2 to 3 s each on 4 vCPUs, summing to 64 s.", "Its runs, timed or not, include those on the perfect crystal, and the semilocal search for the defect's structures."]}}